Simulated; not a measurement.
{"formula": "CuGaSnS4", "space_group": "I-4", "property": "Pockels effect", "method": {"name": "r²SCAN perturbation theory for χ⁽²⁾, the Raman tensors, the Born charges and the vibrations at Γ, in a clamped cell at 0 K and at low optical frequency", "program": "The DFT code, with our own scripts for combining those by Veithen, Gonze and Ghosez's formula", "known_error": "In our tests on three crystals whose gaps in r²SCAN are under 1.5 eV, CdSe's r was 0.9 times the measured one, GaAs's 1.4 times, and CuCl's had the wrong sign."}, "notes": ["r is in Voigt's notation, with x, y and z along a, b and c. Symmetry gives the entries that aren't listed, and all change sign in the inverted crystal.", "Each largest value is over all polarisations of the light and directions of the field. The field's sense, which isn't given, is the one that makes r positive, and its parts' signs follow that.", "A field E changes the refractive index n by −n³rE/2.", "Copper's filled 3d levels lie too high in r²SCAN, which often makes the gap far too narrow, so the electrons' response may be several times too large.", "The values leave out spin–orbit coupling.", "The remaining notes are on the crystal's structure and ground state.", "r²SCAN puts Cu's and Ag's filled d levels too high, so such a compound's gap is typically 0.6 to 1.1 eV too narrow, and can close."], "values": {"largest_r_pm_per_V": 4.12, "largest_n3r_pm_per_V": 80.5, "largest_n3r_over_the_permittivity_along_the_field_pm_per_V": 7.95, "of_the_largest_r": {"light_polarised": "at θ = 62° from z and φ = −32° from x", "field": "at θ = 42° from z and φ = −28° from x", "electrons_part_pm_per_V": 2.73, "ions_part_pm_per_V": 1.38, "clamped_permittivity_along_the_field": 10.2, "vibrations_that_give_most": [{"frequency_cm-1": 208, "part_pm_per_V": 1.41, "kinetic_energy": "60% on S, 26% on Cu and 13% on Sn"}, {"frequency_cm-1": 351, "part_pm_per_V": -0.55, "kinetic_energy": "85% on S and 15% on Sn"}]}, "of_the_largest_n3r_over_the_permittivity": {"light_polarised": "at θ = 60° from z and φ = −32° from x", "field": "at θ = 50° from z and φ = −28° from x", "refractive_index": 2.69, "r_pm_per_V": 4.09, "electrons_part_pm_per_V": 2.79, "ions_part_pm_per_V": 1.31, "clamped_permittivity_along_the_field": 10.0, "vibrations_that_give_most": [{"frequency_cm-1": 208, "part_pm_per_V": 1.17, "kinetic_energy": "60% on S, 26% on Cu and 13% on Sn"}, {"frequency_cm-1": 351, "part_pm_per_V": -0.46, "kinetic_energy": "85% on S and 15% on Sn"}]}, "r_pm_per_V": {"r63": 3.53, "r41": 2.85, "r13": -1.76, "r51": -1.68}, "electrons_parts_pm_per_V": {"r63": 1.65, "r41": 1.75, "r13": -1.87, "r51": -1.99}, "ions_parts_pm_per_V": {"r63": 1.88, "r41": 1.1, "r13": 0.12, "r51": 0.31}, "refractive_indices_for_light_polarised": {"across c": 2.711, "along c": 2.632}}, "structure": {"cell": {"a": 5.425, "c": 10.465}, "sites": [["Cu", "2a", 0, 0, 0], ["Ga", "2c", 0, 0.5, 0.25], ["Sn", "2b", 0, 0, 0.5], ["S", "8g", 0.2387, 0.2416, 0.8676]], "relaxed_in": "r²SCAN", "starting_structure": "a calculated one, made by putting other elements into a structure from the Materials Project or the Crystallography Open Database and relaxing it with the learned potential PET-OMat"}, "ground_state": {"method": "r²SCAN", "program": "dft", "energy_above_hull_meV_per_atom": 32, "magnetic_order": "none"}, "notes_on_the_results": {"notes": ["The electrons' response keeps r²SCAN's own gap, which is about 1.3 eV on its k-mesh, though a mesh can miss the band edges. The cell is clamped, as above its acoustic resonances, so the part that a piezoelectric strain adds is left out.", "The product n³r is largest for about the same light and field as r."]}, "run_times": {"this_property": ["r²SCAN DFPT Raman tensors and χ⁽²⁾ with their ground state (7 atoms, 5×5×5 k-mesh, 7×7×7 k-mesh for the density and further k-points of its own for the field's response): 73 s on 16 vCPUs (AMD EPYC).", "r²SCAN DFPT Γ-point phonons, permittivity and Born charges with their ground state (7 atoms, 128 k-points, further k-points of its own for the field's response): 60 s on 4 vCPUs (AMD EPYC).", "Together these used 23 vCPU-minutes."]}}